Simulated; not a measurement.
{"formula": "Ca0.9Sr0.1MoO4", "space_group": "I4_1/a", "property": "random alloy", "of": {"alloy": "Ca1-xSrxMoO4", "x": 0.1}, "method": {"name": "r²SCAN on a special quasirandom cell of 120 atoms, at 0 K and without the entropy of mixing; the gap is HSE06's without spin–orbit coupling, self-consistent on one k-point, plus what a dense mesh adds in the end members, and with degenerate band edges averaged", "program": "The DFT code, and icet 4.0 for the arrangement"}, "notes": ["A point with no name holds a band edge of an end member, and in the alloy may lie on a valley's slope.", "In our tests two codes' mixing energies differed by up to 1.3 meV per atom, which here would be 0.09 eV in the interaction parameter.", "The cell holds only 2 Sr atoms, so it is a rough stand-in for a random alloy, above all for the bowing.", "The distances are means over each shared site's 8 nearest atoms.", "The formation energy is relative to fcc Ca, fcc Sr (ferromagnetic in r²SCAN, unlike the real metal; the moments lower that metal by about 8 meV per Sr atom), bcc Mo and O₂ molecules.", "Coordinates of k are in the reciprocal axes of the conventional cell."], "values": {"band_gap_eV": 4.92, "band_gap_with_spin_orbit_eV": 4.92, "gap_type": "direct", "valence_top_at": "Γ", "conduction_bottom_at": "Γ", "gaps_to_the_conduction_edge_at_other_points_eV": {"near k = (0.35, 0.54, 0)": 5.26}, "bowing_at_this_x_eV": 0.07, "end_members_gaps_in_this_structure_eV": {"CaMoO4": 4.88, "SrMoO4": 5.25}, "mixing_energy_meV_per_atom": 2.2, "interaction_parameter_eV_per_shared_site": 0.146, "formation_energy_eV_per_atom": -2.754, "density_g_per_cm3": 4.32, "volume_Å3_per_atom": 13.12, "volume_above_vegards_law_percent": 0.0, "mean_nearest_neighbour_distances_Å": {"Ca–O": 2.46, "Sr–O": 2.54}}, "structure": {"origin_choice": 2, "cell": {"a": 5.245, "c": 11.446}, "sites": [[{"Ca": 0.9, "Sr": 0.1}, "4a", 0, 0.25, 0.125], ["Mo", "4b", 0, 0.25, 0.625], ["O", "16f", 0.1492, 0.0082, 0.7094]], "relaxed_in": "r²SCAN", "starting_structure": "one between the relaxed CaMoO4 and SrMoO4, both begun in the structure of CaMoO4, which is a measured one from the Crystallography Open Database"}, "ground_state": {"method": "r²SCAN", "program": "dft", "energy_above_hull_meV_per_atom": 2}, "notes_on_the_results": {"notes": ["The structure is the supercell's average, in CaMoO4's symmetry, and the atoms lie up to 0.10 Å from its sites. A learned potential took the relaxation's first steps, and DFT finished it."], "on_the_method": {"known_error": "In our tests on 35 oxides of early transition metals to which it gave over 4 eV, HSE06's gap was always wider than the measured one, mostly an edge of absorption, by 1.0 eV on average."}}, "run_times": {"this_property": ["r²SCAN single point, 2 runs (12 atoms): 5 s (75 k-points, spin-polarised) and 6 s (245 k-points) on 4 vCPUs.", "r²SCAN relaxation (12 atoms, 75 k-points, 5 steps): 3 s on one H100 GPU.", "r²SCAN single point with band energies, 2 runs (12 atoms, 75 k-points): 3 s (bands at 3 k-points) and 7 s (bands at 80 k-points) on 4 vCPUs (AMD EPYC).", "The learned potential PET-MAD, first guess at the structure, which DFT may not use (12 atoms): 15 s on 4 vCPUs (AMD EPYC).", "r²SCAN single point, 4 runs (12 atoms): from 9 s (75 k-points, spin-polarised) to 10 s (200 k-points) on 4 vCPUs (AMD EPYC), summing to 37 s.", "r²SCAN relaxation (12 atoms, 75 k-points, 5 steps): 10 s on 4 vCPUs (AMD EPYC).", "r²SCAN relaxation (120 atoms, 2×2×2 k-mesh, 4 steps): 71 s on 16 vCPUs (AMD EPYC).", "r²SCAN single point with band energies, 4 runs (12 atoms): from 5 s (10 k-points, bands at 2 k-points) to 10 s (75 k-points, bands at 49 k-points) on 4 vCPUs (AMD EPYC), summing to 26 s.", "r²SCAN single point with band energies (120 atoms, 1 k-point, bands at 5 k-points): 46 s on 16 vCPUs (AMD EPYC).", "The learned potential PET-MAD, relaxations of the shaken end members, with the choice of their supercell (120 atoms): 78 s on 4 vCPUs (AMD EPYC).", "HSE06 single point with band energies, 4 runs (12 atoms, bands at 2 k-points): from 11 s (32 k-points) to 16 s (10 k-points) on 16 vCPUs (AMD EPYC), summing to 53 s.", "icet and the learned potential PET-MAD, search for a special quasirandom structure, and its relaxation to start DFT from (120 atoms): 48 s on 4 vCPUs (AMD EPYC).", "r²SCAN+SOC single point with band energies, 2 runs (12 atoms, 10 k-points, bands at 2 k-points): 11 to 12 s each on 4 vCPUs (AMD EPYC).", "HSE06 single point with unfolded bands (120 atoms, 1 k-point, bands at 2 k-points): 19 min on 16 vCPUs (AMD EPYC).", "Together these used 6.2 vCPU-hours and 3 s of an H100.", "Its runs, timed or not, include those on its pure end members."]}}